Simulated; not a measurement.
{"formula": "Lu2MoO6", "space_group": "I4_1/acd", "property": "orbital make-up of the electronic states", "method": {"name": "r²SCAN, with Löwdin's projections of the states", "program": "our DFT code", "known_error": "In our tests on 61 crystals, our DFT code and VASP agreed within 0.05 eV on a centre and 1 point on a share nine times in ten, but another choice of orbitals often changes a share by 10 to 60% of itself, and typically moves a centre by 0.1 eV, or by 0.3 for an early metal's d and 0.7 for a metal's p."}, "notes": ["Our DFT code projects the states on free atoms' orbitals, made orthogonal by Löwdin's method, and our own script averages over energy, so counts and shares are approximate.", "A shell's centre is the mean energy of the middle 80% of its filled states, over all its element's atoms, and its marks are the means around their 10% and 90% points. Its count includes its share of the bonds, so a formally empty shell has one too.", "What a shell has below the lowest energy that is counted, as in the 2s bands of N, O and F, is left out, so its count can be short.", "Energies are from the valence-band top, and states are counted down to −12 eV. A shell may have gaps between its marks, so its centre is a mean and needn't be a level. Weight in a distant band can pull a mark far out, and the centre too.", "The shares of the highest filled and the lowest empty state are means over any states that are degenerate with them. Those within 0.3 eV can differ, since a flatter band nearby can outweigh that state.", "The rest of the states lies in shells that aren't named, such as most elements' outer s, or in no orbital, as between the atoms. Most metals' empty p shells aren't projected on, so their neighbours' counts and shares take in part of that weight.", "The d shell of Lu is wide enough to take in part of the neighbours' states, so its weight in the filled states can be too high.", "r²SCAN puts Lu's filled 4f levels too high, so their centre is too shallow, and their share of the highest filled states can be too high.", "These states are calculated without spin–orbit coupling, which would split Lu 4f.", "The remaining notes are on the crystal's structure and ground state.", "The gap in r²SCAN is typically 20 to 30% too narrow, by our tests."], "values": {"filled_shells": {"Lu 5d": {"electrons_per_atom": 1.2, "centre_eV": -2.87, "lower_mark_eV": -5.2, "upper_mark_eV": -0.8}, "Lu 4f": {"electrons_per_atom": 14.0, "centre_eV": -1.87, "lower_mark_eV": -2.3, "upper_mark_eV": -1.4}, "Mo 4d": {"electrons_per_atom": 3.4, "centre_eV": -5.12, "lower_mark_eV": -6.1, "upper_mark_eV": -3.0}, "O 2p": {"electrons_per_atom": 4.8, "centre_eV": -2.83, "lower_mark_eV": -5.4, "upper_mark_eV": -0.7}}, "shares_within_0.3_eV_of_the_valence_band_top_percent": {"O 2p": 78, "Lu 4f": 15, "Lu 5d": 5, "the rest": 2}, "shares_within_0.3_eV_of_the_conduction_band_bottom_percent": {"Mo 4d": 59, "O 2p": 32, "Lu 5d": 4, "the rest": 5}, "shares_of_the_highest_filled_state_percent": {"O 2p": 82, "Lu 4f": 12, "Lu 5d": 4, "the rest": 2}, "shares_of_the_lowest_empty_state_percent": {"Mo 4d": 59, "O 2p": 26, "Lu 5d": 6, "the rest": 8}}, "structure": {"origin_choice": 2, "cell": {"a": 5.372, "c": 30.573}, "sites": [["Lu", "16d", 0, 0.25, 0.0361], ["Mo", "8a", 0, 0.25, 0.375], ["O", "16e", 0.2412, 0, 0.25], ["O", "32g", 0.1736, 0.0654, 0.8371]], "relaxed_in": "r²SCAN", "starting_structure": "a guess, made by putting other elements into another crystal's structure, and relaxing or resizing it with learned potentials"}, "ground_state": {"method": "r²SCAN", "program": "our DFT code", "energy_above_hull_meV_per_atom": 23, "magnetic_order": "none"}, "notes_on_the_results": {"notes": ["The remaining notes are on the crystal's structure and ground state.", "The crystal lies 23 meV per atom above another structure of this formula, one from the Materials Project in space group C2/c."]}, "run_times": {"this_property": ["Our DFT code, r²SCAN single point with density of states (36 atoms, 5×5×5 k-mesh, 11×11×11 k-mesh for the density of states): 2.9 min on 16 vCPUs (Intel Xeon)."]}}